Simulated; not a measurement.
{"formula": "V10Ge6B", "space_group": "P-31m", "property": "electric field gradients and quadrupole couplings", "method": {"name": "r²SCAN", "program": "dft", "known_error": "In our tests on 74 crystals, none a known magnet or with a U, 83 quadrupole couplings lay typically 10% from the measured ones, but small ones can be far off, and in four salts with nearly degenerate d orbitals Fe's Mössbauer splittings were mostly 1.6 to 3 times too large."}, "notes": ["The gradients are for atoms at rest. Vzz is the tensor's principal value of largest size. A coupling is the size of eQVzz/h, for the isotope's tabulated quadrupole moment Q (Stone, IAEA, INDC(NDS)-0833, 2021). A site's number counts its element's sites in the structure's order.", "The gradients are those of the magnetic state, whose order, uneven filling of the orbitals or slight distortion can give a site a gradient or an asymmetry that the structure's symmetry forbids. Where it makes a site's atoms differ, the largest is given. An NQR line leaves out the hyperfine field of that order, which would split it."], "caution": "Some of these results are doubtful; see the notes after them.", "values": {"sites": {"V1": {"Vzz_1e21_V_per_m2": -4.49, "asymmetry": 0.0, "isotope": "51V", "quadrupole_coupling_size_MHz": 5.65, "highest_NQR_line_MHz": 1.21}, "V2": {"Vzz_1e21_V_per_m2": -3.97, "asymmetry": 0.0, "isotope": "51V", "quadrupole_coupling_size_MHz": 5.0, "highest_NQR_line_MHz": 1.07}, "V3": {"Vzz_1e21_V_per_m2": -2.74, "asymmetry": 0.37, "isotope": "51V", "quadrupole_coupling_size_MHz": 3.45, "highest_NQR_line_MHz": 0.728}, "Ge": {"Vzz_1e21_V_per_m2": -8.92, "asymmetry": 0.95, "isotope": "73Ge", "quadrupole_coupling_size_MHz": 42.3, "highest_NQR_line_MHz": 6.5}, "B": {"Vzz_1e21_V_per_m2": -0.35, "asymmetry": 0.0, "Vzz_axis": "along c", "isotope": "11B", "quadrupole_coupling_size_MHz": 0.341, "highest_NQR_line_MHz": 0.17}}}, "structure": {"cell": {"a": 7.254, "c": 4.915}, "sites": [["V", "2c", "1/3", "2/3", 0], ["V", "2d", "1/3", "2/3", 0.5], ["V", "6k", 0.2401, 0, 0.2521], ["Ge", "6k", 0.3956, 0, 0.7479], ["B", "1a", 0, 0, 0]], "relaxed_in": "r²SCAN", "starting_structure": "a guess, made by putting other elements into another crystal's structure, and relaxing or resizing it with learned potentials"}, "ground_state": {"method": "r²SCAN", "program": "dft", "energy_above_hull_meV_per_atom": 0, "magnetic_order": "ferrimagnetic", "kind_of_order_is_decided_in_this_method": false}, "notes_on_the_results": {"notes": ["By Löwdin's projections, B's p orbital along the axis of Vzz holds 0.98 electrons, and the two across it 0.89 each on average. These counts move charge from anions to cations, so they compare only between sites with like neighbours, and to about 0.03 electron. In our tests an imbalance of under 0.2 electron followed the gradient poorly.", "At V1, V2, V3 and Ge, a coarser mesh of k-points may change the gradient by up to a quarter, or by 0.04 × 10²¹ V/m² where it is small.", "Where the asymmetry is near 1, Vzz's sign and axis say little.", "The remaining notes are on the crystal's structure and ground state.", "The magnetic order is undecided, since the lowest states are too close to rank with confidence. DFT often gives a metal weak moments that the real one lacks, so this one's may not be real."]}, "run_times": {"this_property": ["r²SCAN single point with electric field gradients, 2 runs (17 atoms, spin-polarised): 64 s (490 k-points) and 2.4 min (1,053 k-points) on 16 vCPUs (AMD EPYC).", "r²SCAN single point (17 atoms, 490 k-points, spin-polarised): 59 s on 16 vCPUs (AMD EPYC).", "Together these used 71 vCPU-minutes."]}}